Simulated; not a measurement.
{"formula": "YMgRhIr", "space_group": "F-43m", "property": "plasma frequency and Fermi velocity", "method": {"name": "r²SCAN", "program": "The DFT code and BoltzTraP2 26.3.1", "known_error": "In our tests on 28 metals, its plasma frequencies missed the measured ones by 13% in the median and were mostly too high, most of all in the magnets Fe and FeSn, at 1.7 and 2.6 times the measured."}, "notes": ["BoltzTraP2 interpolated the bands from 256 irreducible k-points. The sums over the Fermi surface are at 300 K, without spin–orbit coupling. The plasma frequency is Drude's, unscreened. All electrons are taken to have one mean free path λ, which isn't calculated. Correlations that make electrons heavier are left out."], "structure": {"cell": {"a": 6.537}, "sites": [["Y", "4a", 0, 0, 0], ["Mg", "4b", 0.5, 0.5, 0.5], ["Rh", "4c", 0.25, 0.25, 0.25], ["Ir", "4d", 0.75, 0.75, 0.75]], "relaxed_in": "r²SCAN", "starting_structure": "a calculated one from the Alexandria database"}, "values": {"plasma_frequency_eV": 6.16, "rms_fermi_velocity_1e5_m_per_s": 7.42, "resistivity_times_mean_free_path_1e-16_ohm_m2": 9.85}, "ground_state": {"method": "r²SCAN", "program": "dft", "energy_above_hull_meV_per_atom": 77, "magnetic_order": "none"}, "notes_on_the_results": {"notes": ["On their own k-mesh, these sums have 0.46 states per eV and atom at the Fermi level."]}, "run_times": {"this_property": ["r²SCAN single point with band energies, 5 runs (4 atoms, 9×9×9 k-mesh): from 8 s (bands at 45 k-points) to 18 s (bands at 320 k-points) on 4 vCPUs (AMD EPYC), summing to 58 s.", "BoltzTraP2, band interpolation and Boltzmann transport, 3 runs (4 atoms, 3 bands): from 6 s (45 irreducible k-points) to 8 s (256 irreducible k-points) on 4 vCPUs (AMD EPYC), summing to 21 s.", "Together these used 5.3 vCPU-minutes."]}}